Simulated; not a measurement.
{"formula": "SrMn3I8", "space_group": "R-3m", "property": "Bader charges", "method": {"name": "r²SCAN+U+rVV10 (U = 1.7 eV on Mn), with Bader's analysis of the density", "program": "our DFT code", "known_error": "In our tests on over 100 crystals, our DFT code's and VASP's mean charges of an element differed by 0.01 e in the median, and by about 0.3 e at most, in perchlorates, where our DFT code's match a calculation with all the electrons."}, "notes": ["A Bader charge is not an oxidation state: in a salt it's usually smaller, and in an alloy it also counts how the atoms share the space.", "Our own script averages the atoms' charges, and gives any maximum of the density on a bond between two like atoms of a non-metal or metalloid to those atoms.", "The values leave out spin–orbit coupling.", "The remaining notes are on the crystal's structure and ground state.", "In our tests on five chlorides and bromides, the gap in r²SCAN with a U was up to 1.5 eV too narrow.", "With spin–orbit coupling a gap in r²SCAN+U+rVV10 is usually too narrow, so it needn't be nearer the real one than the gap without.", "r²SCAN+U+rVV10 can choose the wrong magnetic order, or give one to a crystal that really has none."], "caution": "The crystal's structure or ground state is in some doubt; see the notes after the results.", "values": {"mean_charges_e": {"Sr": 1.51, "Mn": 1.22, "I": -0.65}, "mean_basin_volumes_Å3": {"Sr": 19.1, "Mn": 14.1, "I": 47.2}}, "structure": {"cell": {"a": 8.597, "c": 20.758}, "sites": [["Sr", "3a", 0, 0, 0], ["Mn", "9e", 0.5, 0, 0], ["I", "6c", 0, 0, 0.2542], ["I", "18h", 0.1538, 0.8462, 0.5837]], "relaxed_in": "r²SCAN+U+rVV10 (U = 1.7 eV on Mn)", "starting_structure": "a calculated one from the Alexandria database"}, "ground_state": {"method": "r²SCAN+U+rVV10", "program": "our DFT code", "energy_above_hull_meV_per_atom": 37, "magnetic_order": "antiferromagnetic"}, "notes_on_the_results": {"notes": ["The remaining notes are on the crystal's structure and ground state.", "The crystal's relaxation began in space group C2/m with 12 atoms in the primitive cell, and ended within 0.03 Å of the higher symmetry of space group R-3m.", "The ground state's band edges weren't searched for again with spin–orbit coupling, so its gap with that may be too wide."]}, "run_times": {"this_property": ["Our DFT code, r²SCAN+U+rVV10 single point with Bader charges (24 atoms, 63 k-points, spin-polarised): 3.3 min on 16 vCPUs (Intel Xeon)."]}}